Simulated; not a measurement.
{"formula": "Cs2Dy2Se3S", "space_group": "P3m1", "property": "electric field gradients and quadrupole couplings", "method": {"name": "r²SCAN+rVV10", "program": "our DFT code", "known_error": "In our tests on 74 crystals, 83 quadrupole couplings of various elements lay typically 10% from the measured ones, and within 25% four times in five, though small ones can be far off."}, "notes": ["The gradients are for atoms at rest. Vzz is the tensor's principal value of largest size. A coupling is the size of eQVzz/h, for the isotope's tabulated quadrupole moment Q (Stone, IAEA, INDC(NDS)-0833, 2021). A site's number counts its element's sites in the structure's order.", "Any hyperfine field from the 4f moments of Dy is left out.", "The remaining notes are on the crystal's structure and ground state.", "Dy is calculated as trivalent, with its 4f electrons held in the core, so their moment and levels are left out. Its PAW file is pslibrary's, regenerated with an added f projector that was set by agreement with VASP.", "The gap in r²SCAN+rVV10 is usually too narrow, but the 4f levels that are left out, above all Pr's and Tb's, can really lie inside a wide gap, and make the real one narrower still."], "caution": "Some of these results are doubtful; see the notes after them.", "structure": {"cell": {"a": 4.161, "c": 16.454}, "sites": [["Cs", "1a", 0, 0, 0], ["Cs", "1b", "1/3", "2/3", 0.4929], ["Dy", "1c", "2/3", "1/3", 0.2392], ["Dy", "1c", "2/3", "1/3", 0.7466], ["Se", "1a", 0, 0, 0.335], ["Se", "1a", 0, 0, 0.6515], ["Se", "1b", "1/3", "2/3", 0.842], ["S", "1b", "1/3", "2/3", 0.1534]], "relaxed_in": "r²SCAN+rVV10", "starting_structure": "a calculated one from the Open Quantum Materials Database"}, "values": {"sites": {"Cs1": {"Vzz_1e21_V_per_m2": -16.3, "asymmetry": 0.0, "isotope": "133Cs", "quadrupole_coupling_size_MHz": 1.35, "highest_NQR_line_MHz": 0.29}, "Cs2": {"Vzz_1e21_V_per_m2": -16.4, "asymmetry": 0.0, "isotope": "133Cs", "quadrupole_coupling_size_MHz": 1.36, "highest_NQR_line_MHz": 0.292}, "Dy1": {"Vzz_1e21_V_per_m2": null}, "Dy2": {"Vzz_1e21_V_per_m2": null}, "Se1": {"Vzz_1e21_V_per_m2": -0.131, "asymmetry": 0.0}, "Se2": {"Vzz_1e21_V_per_m2": 0.184, "asymmetry": 0.0}, "Se3": {"Vzz_1e21_V_per_m2": 0.169, "asymmetry": 0.0}, "S": {"Vzz_1e21_V_per_m2": -0.75, "asymmetry": 0.0, "Vzz_axis": "along c", "isotope": "33S", "quadrupole_coupling_size_MHz": 1.25, "highest_NQR_line_MHz": 0.626}}}, "ground_state": {"method": "r²SCAN+rVV10", "program": "our DFT code", "energy_above_hull_meV_per_atom": 4, "magnetic_order_without_4f_moments": "none"}, "notes_on_the_results": {"notes": ["In 10²¹ V/m², Vzz comes out as +4.82 (asymmetry 0.00) at Dy1 and +2.12 (asymmetry 0.00) at Dy2. That isn't given as a value, since the 4f electrons are frozen as a round shell, which leaves out their own gradient.", "By Löwdin's projections, S's p orbital along the axis of Vzz holds 1.60 electrons, and the two across it 1.60 each on average. These counts move charge from anions to cations, so they compare only between sites with like neighbours, and to about 0.03 electron. In our tests an imbalance of under 0.2 electron followed the gradient poorly."]}, "run_times": {"this_property": ["Our DFT code, r²SCAN+rVV10 single point with electric field gradients (8 atoms, 225 k-points): 15 s on 4 vCPUs (AMD EPYC).", "Our DFT code, r²SCAN+rVV10 single point (8 atoms, 225 k-points): 22 s on 4 vCPUs (AMD EPYC).", "Together these used 2.5 vCPU-minutes."]}}